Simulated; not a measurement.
{"formula": "Hf6ON", "space_group": "P-31c", "property": "plasma frequency and Fermi velocity", "method": {"name": "r²SCAN", "program": "The DFT code and BoltzTraP2 26.3.1", "known_error": "In our tests on 28 metals, its plasma frequencies missed the measured ones by 13% in the median and were mostly too high, most of all in the magnets Fe and FeSn, at 1.7 and 2.6 times the measured."}, "notes": ["BoltzTraP2 interpolated the bands from 261 irreducible k-points. The sums over the Fermi surface are at 300 K, without spin–orbit coupling. The plasma frequency is Drude's, unscreened. All electrons are taken to have one mean free path λ, which isn't calculated. Correlations that make electrons heavier are left out."], "structure": {"cell": {"a": 5.563, "c": 10.292}, "sites": [["Hf", "12i", 0.007, 0.3304, 0.1233], ["O", "2c", "1/3", "2/3", 0.25], ["N", "2b", 0, 0, 0]], "relaxed_in": "r²SCAN", "starting_structure": "a calculated one from the Alexandria database"}, "values": {"plasma_frequency_eV": 1.99, "rms_fermi_velocity_1e5_m_per_s": 2.02, "resistivity_times_mean_free_path_1e-16_ohm_m2": 27.7, "lowest_plasma_frequency_eV": 1.77, "highest_plasma_frequency_eV": 2.38, "resistivity_times_mean_free_path_along_best_axis_1e-16_ohm_m2": 21.5, "resistivity_times_mean_free_path_along_worst_axis_1e-16_ohm_m2": 32.4}, "ground_state": {"method": "r²SCAN", "program": "dft", "energy_above_hull_meV_per_atom": 4, "magnetic_order": "none"}, "notes_on_the_results": {"notes": ["The plasma frequency is 1.77 eV in the ab plane and 2.38 along c, with a root mean square of 1.99. On their own k-mesh, these sums have 0.64 states per eV and atom at the Fermi level.", "The resistivity times λ is 32.4 × 10⁻¹⁶ Ω m² in the ab plane and 21.5 along c, with a harmonic mean of 27.7."]}, "run_times": {"this_property": ["r²SCAN single point with band energies, 5 runs (16 atoms, 196 k-points): from 15 s (bands at 44 k-points) to 57 s (bands at 320 k-points) on 16 vCPUs, summing to 2.8 min.", "BoltzTraP2, band interpolation and Boltzmann transport, 3 runs (16 atoms, 9 bands): from 3 s (44 irreducible k-points) to 4 s (112 irreducible k-points) on 4 vCPUs (Intel Xeon), summing to 10 s.", "Together these used 45 vCPU-minutes."]}}